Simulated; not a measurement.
{"formula": "Sn2O3", "space_group": "C2/m", "property": "electric field gradients and quadrupole couplings", "method": {"name": "r²SCAN+rVV10", "program": "dft", "known_error": "In our tests on 74 crystals, 83 quadrupole couplings of various elements lay typically 10% from the measured ones, and within 25% four times in five, though small ones can be far off."}, "notes": ["The gradients are for atoms at rest. Vzz is the tensor's principal value of largest size. A coupling is the size of eQVzz/h, for the isotope's tabulated quadrupole moment Q (Stone, IAEA, INDC(NDS)-0833, 2021). A site's number counts its element's sites in the structure's order.", "Spin–orbit coupling is left out, which can move the gradients at and beside Sn. In our tests it moved some heavy elements' by next to nothing, and Bi's in Bi₂Se₃ by over half.", "The remaining notes are on the crystal's structure and ground state.", "The gap in r²SCAN+rVV10 is typically 20 to 30% too narrow, by our tests."], "caution": "The crystal's structure or ground state is in some doubt; see the notes after the results.", "values": {"sites": {"Sn1": {"Vzz_1e21_V_per_m2": -21.2, "asymmetry": 0.28}, "Sn2": {"Vzz_1e21_V_per_m2": 7.45, "asymmetry": 0.36}, "O1": {"Vzz_1e21_V_per_m2": -9.67, "asymmetry": 0.27, "Vzz_axis": "at 88° to its shortest bond (to Sn)", "isotope": "17O", "quadrupole_coupling_size_MHz": 5.98, "highest_NQR_line_MHz": 1.77}, "O2": {"Vzz_1e21_V_per_m2": -5.7, "asymmetry": 0.06, "Vzz_axis": "at 61° to its shortest bond (to Sn)", "isotope": "17O", "quadrupole_coupling_size_MHz": 3.53, "highest_NQR_line_MHz": 1.06}, "O3": {"Vzz_1e21_V_per_m2": -8.65, "asymmetry": 0.51, "Vzz_axis": "at 87° to its shortest bond (to Sn)", "isotope": "17O", "quadrupole_coupling_size_MHz": 5.36, "highest_NQR_line_MHz": 1.54}}}, "structure": {"cell": {"a": 14.534, "b": 3.213, "c": 7.874, "beta": 121.63}, "sites": [["Sn", "4i", 0.1198, 0, 0.359], ["Sn", "4i", 0.3504, 0, 0.1784], ["O", "4i", 0.1342, 0, 0.6418], ["O", "4i", 0.1802, 0, 0.0165], ["O", "4i", 0.4898, 0, 0.7292]], "relaxed_in": "r²SCAN+rVV10", "starting_structure": "a calculated one from the Alexandria database"}, "ground_state": {"method": "r²SCAN+rVV10", "program": "dft", "energy_above_hull_meV_per_atom": 122, "magnetic_order": "none"}, "notes_on_the_results": {"notes": ["By Löwdin's projections, O1's p orbital along the axis of Vzz holds 1.87 electrons, and the two across it 1.60 each on average; O2's p orbital along the axis of Vzz holds 1.79 electrons, and the two across it 1.63 each on average; O3's p orbital along the axis of Vzz holds 1.85 electrons, and the two across it 1.60 each on average. These counts move charge from anions to cations, so they compare only between sites with like neighbours, and to about 0.03 electron. In our tests such counts followed large changes of a gradient, but not always those of about 10%.", "The remaining notes are on the crystal's structure and ground state.", "Another structure of this formula, one from OQMD in space group R-3, lies 37 meV per atom below the crystal."]}, "run_times": {"this_property": ["r²SCAN+rVV10 single point with electric field gradients (10 atoms, 225 k-points): 15 s on 4 vCPUs (AMD EPYC).", "r²SCAN+rVV10 single point (10 atoms, 225 k-points): 20 s on 4 vCPUs (AMD EPYC).", "Together these used 2.3 vCPU-minutes."]}}